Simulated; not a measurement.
{"formula": "La3NS3", "space_group": "Pnma", "property": "lattice thermal conductivity", "of": {"temperature_K": 600}, "method": {"name": "the phonons' Boltzmann equation with three-phonon, four-phonon and isotope scattering, and wave-like tunnelling between branches, on forces from r²SCAN", "program": "The DFT code, phono3py 4.13 and FourPhonon 1.3, with our own scripts for the force constants", "known_error": "In our test of r²SCAN near 300 K on 7 crystals with such strongly damped phonons, it was typically a factor of 1.4 from the measured value, and mostly too low."}, "notes": ["The crystal is taken as perfectly ordered, and any mixing of its elements on one kind of site, as in a solid solution, would usually lower the conductivity, and greatly if their masses differ widely.", "The conductivity is a mean over directions, for the perfect lattice as it is at 0 K, whether or not that survives to this temperature.", "The force constants were fitted to the forces in 50 randomly displaced supercells, with Born charges found by perturbation theory with r²SCAN.", "The strongest bonds set the cubic forces' share, which says little of a loosely held atom.", "The carriers' medians are weighted by the heat that each mode carries, and that of the free path needn't be the product of the other two. These medians follow whichever modes still carry the heat, so more scattering can raise them.", "The carriers' speed along a direction is only its part that way, and the figures that name no direction are of the mean.", "Branches are counted from the lowest at each wavevector.", "The phonons' mesh has 195 wavevectors, and a listed mode's share of the heat is that of all its equivalent wavevectors together. The modes nearest Γ also stand for the longer waves that the mesh misses, so their shares, and those of the lowest frequencies, depend on the mesh.", "Tunnelling between branches is in the conductivity, and is left out of the shares of the heat and of the medians.", "The grains' walls are taken to scatter every phonon. The values by axis within one grain have the bulk crystal's tunnelling.", "An element's sites are numbered in the order in which the structure lists them.", "Wavevectors q are in the reciprocal axes of the conventional cell.", "The remaining notes are on the crystal's structure and ground state.", "The gap in r²SCAN is typically 20 to 30% too narrow, by our tests."], "caution": "Some of these results are doubtful; see the notes after them.", "values": {"conductivity_W_per_m_K": 1.1, "conductivity_by_axis_W_per_m_K": {"a": 0.76, "b": 1.8, "c": 0.8}, "isotopically_pure_conductivity_W_per_m_K": 1.1, "conductivity_in_100_nm_grains_W_per_m_K": 0.99, "conductivity_by_axis_within_one_100_nm_grain_W_per_m_K": {"a": 0.65, "b": 1.6, "c": 0.7}, "frequency_below_which_heat_is_carried_in_100_nm_grains_cm-1": {"50%": 55, "90%": 163}, "percent_of_heat_by_the_lowest_three_branches_in_100_nm_grains": 42, "lattice_thermal_diffusivity_mm2_per_s": 0.68, "isochoric_heat_capacity_MJ_per_m3_K": 1.66, "heat_carriers": {"median_free_path_nm": 6.6, "median_speed_km_per_s": 1.9, "median_lifetime_ps": 3.6, "percent_of_heat_capacity_that_carries_half_the_heat": 1.8}, "heat_carriers_along_the_best_direction": {"median_speed_km_per_s": 1.6, "median_lifetime_ps": 2.8, "percent_of_heat_capacity_that_carries_half_the_heat": 2.2}, "heat_carriers_along_the_worst_direction": {"median_speed_km_per_s": 1.3, "median_lifetime_ps": 5.7, "percent_of_heat_capacity_that_carries_half_the_heat": 0.45}, "frequency_below_which_heat_is_carried_cm-1": {"50%": 49, "90%": 143}, "percent_of_heat_by_frequency_cm-1": {"0 to 50": 52, "50 to 100": 28, "100 to 150": 11, "150 to 200": 2, "200 to 250": 1, "250 to 300": 1, "over 300": 5}, "percent_of_heat_by_branch": {"1": 18, "2": 18, "3": 13, "4": 3, "5": 6, "6": 2, "7 to 84": 39}, "modes_that_carry_the_most_heat": [{"branch": 3, "at": "q = (0, 1/13, 0)", "equivalent_wavevectors": 2, "frequency_cm-1": 31, "speed_km_per_s": 4.8, "lifetime_ps": 17, "percent_of_heat": 4.6}, {"branch": 3, "at": "q = (1/5, 1/13, 0)", "equivalent_wavevectors": 4, "frequency_cm-1": 36, "speed_km_per_s": 4.1, "lifetime_ps": 8.0, "percent_of_heat": 2.7}, {"branch": 1, "at": "q = (0, 0, 1/3)", "equivalent_wavevectors": 2, "frequency_cm-1": 20, "speed_km_per_s": 2.2, "lifetime_ps": 28, "percent_of_heat": 2.4}, {"branch": 2, "at": "q = (1/5, 1/13, 0)", "equivalent_wavevectors": 4, "frequency_cm-1": 21, "speed_km_per_s": 2.5, "lifetime_ps": 19, "percent_of_heat": 2.4}, {"branch": 2, "at": "q = (1/5, 0, 0)", "equivalent_wavevectors": 2, "frequency_cm-1": 13, "speed_km_per_s": 2.3, "lifetime_ps": 44, "percent_of_heat": 2.3}, {"branch": 2, "at": "q = (0, 1/13, 0)", "equivalent_wavevectors": 2, "frequency_cm-1": 17, "speed_km_per_s": 2.8, "lifetime_ps": 25, "percent_of_heat": 2.3}, {"branch": 5, "at": "q = (0, 1/13, 1/3)", "equivalent_wavevectors": 4, "frequency_cm-1": 49, "speed_km_per_s": 3.8, "lifetime_ps": 5.2, "percent_of_heat": 1.9}, {"branch": 3, "at": "q = (1/5, 0, 0)", "equivalent_wavevectors": 2, "frequency_cm-1": 18, "speed_km_per_s": 3.2, "lifetime_ps": 18, "percent_of_heat": 1.8}], "heat_capacity_weighted_anharmonic_linewidth_percent_of_frequency": 4.3, "cubic_forces_at_classical_thermal_displacements_percent_of_harmonic": 22, "four_phonon_percent_of_heat_carrying_phonons_scattering": 11, "tunnelling_percent_of_conductivity": 21}, "structure": {"cell": {"a": 12.317, "b": 4.165, "c": 13.268}, "sites": [["La", "4c", 0.0364, 0.25, 0.1522], ["La", "4c", 0.0913, 0.25, 0.626], ["La", "4c", 0.226, 0.25, 0.8693], ["N", "4c", 0.0525, 0.25, 0.7978], ["S", "4c", 0.0751, 0.25, 0.3925], ["S", "4c", 0.2681, 0.25, 0.203], ["S", "4c", 0.3579, 0.25, 0.5003]], "relaxed_in": "r²SCAN", "starting_structure": "a calculated one from the Materials Project"}, "ground_state": {"method": "r²SCAN", "program": "dft", "energy_above_hull_meV_per_atom": 0, "magnetic_order": "none"}, "notes_on_the_results": {"notes": ["The conductivity would be 10% higher without four-phonon scattering, and 1% lower in the relaxation-time approximation.", "Our own correction for the longest sound waves, which phono3py's mesh samples poorly, gives 10% of the conductivity.", "Tunnelling isn't calculated again for the mean values without four-phonon scattering, with one isotope of each element and in grains, but is held at 0.24 W/(m K).", "By the fitted force constants, the lowest optical mode at Γ is 43 cm⁻¹, moving the atoms mostly along a, with 83% of its kinetic energy on La (39% on La2 and 23% on La1) and 15% on S; and the lowest mode of the waves that double the cell, at q = (0, 0, 1/2), is 29 cm⁻¹, moving the atoms mostly along a, with 82% of its kinetic energy on La (30% on La2 and 26% on La1) and 16% on S. Under 40 cm⁻¹ the fit can be off by tens of cm⁻¹, and can hide a weak instability.", "At 600 K its phonons are strongly damped. Heat then also shifts their frequencies, which is left out, and can change the value by a third or more.", "A separate calculation of its harmonic spectrum, by frozen waves, found no imaginary mode at its own wavevectors."]}, "run_times": {"this_property": ["Drawing of randomly displaced supercells: 2 s on 4 vCPUs (Intel Xeon).", "r²SCAN single point, 54 runs: from 23 s (112 atoms, 2 k-points) to 2.0 min (140 atoms, 2×2×2 k-mesh) on 16 vCPUs (AMD EPYC), summing to 41 min.", "r²SCAN DFPT permittivity and Born charges with their ground state (28 atoms, 24 k-points, further k-points of its own for the field's response): 75 s on 16 vCPUs (AMD EPYC).", "phono3py and FourPhonon, phonon Boltzmann transport with three-phonon scattering and randomly sampled four-phonon processes, after a fit of force constants to given forces (28 atoms, 195 three-phonon q-points): 7.5 min on 16 vCPUs (Intel Xeon).", "Together these used 13 vCPU-hours."]}}